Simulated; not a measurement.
{"formula": "CoAl", "space_group": "Pm-3m", "property": "relaxed structure and ground state", "method": {"name": "B3LYP", "program": "dft", "in_general": "The crystal is relaxed with density functional theory in a plane-wave PAW code, using B3LYP, a hybrid functional that was fitted to molecules, with a fifth of exact exchange, with spin. DFT starts from a learned potential's guess (PET-MAD or PET-OMat) where that lies near the starting structure, and from the starting structure too where the guess goes far. A few collinear magnetic orders are tried wherever a moment survives, and the relaxation keeps the starting symmetry unless such an order lowers it. All this is at 0 K, for perfectly ordered crystals, without zero-point energy, spin–orbit coupling, a Hubbard U or long-range dispersion forces. Here r²SCAN relaxes each crystal first and searches its magnetic orders. B3LYP then relaxes it again on a coarser k-mesh, and its energy is corrected to the usual mesh by the change that r²SCAN shows between the two. In HSE06, where we tested it, that leaves an error of about 2 meV per atom in an insulator, and up to 20 in a metal. Where both functionals give a crystal no moments and a gap of over 0.15 eV, and r²SCAN shows that the coarser mesh displaces its structure, that is corrected in the same way.", "caveats": ["In a magnetic alloy or element, B3LYP has several states of the d orbitals, and one of lower symmetry may lie below this one. In our tests in HSE06 one did in four of eight such metals, by 0.04 to 0.21 eV per atom.", "The hcp Co that was compared keeps the crystal's symmetry. In our tests in HSE06, a state of its d orbitals with lower symmetry lay up to 0.11 eV per atom below that, though still above fcc Co."]}, "notes": ["In a magnetic alloy or element, B3LYP has several states of the d orbitals, and one of lower symmetry may lie below this one. In our tests in HSE06 one did in four of eight such metals, by 0.04 to 0.21 eV per atom.", "B3LYP began from r²SCAN's result, and ran on a coarser k-mesh. Its energy is corrected to the usual mesh by the change that r²SCAN shows between the two, which in a metal leaves it uncertain by 5 to 20 meV per atom.", "The hcp Co that was compared keeps the crystal's symmetry. In our tests in HSE06, a state of its d orbitals with lower symmetry lay up to 0.11 eV per atom below that, though still above fcc Co."], "values": {"volume_Å3_per_atom": 11.82, "density_g_per_cm3": 6.04, "formation_energy_eV_per_atom": -0.545, "band_gap_eV": 0.0, "magnetic_order": "antiferromagnetic", "net_spin_moment_μB_per_formula_unit": 0.0, "largest_atomic_spin_moment_μB": 1.02}, "structure": {"cell": {"a": 2.87}, "sites": [["Co", "1a", 0, 0, 0], ["Al", "1b", 0.5, 0.5, 0.5]], "relaxed_in": "B3LYP", "starting_structure": "a calculated one from the Open Quantum Materials Database", "before_relaxation": {"space_group": "Pm-3m", "cell": {"a": 2.82}, "sites": [["Co", "1a", 0, 0, 0], ["Al", "1b", 0.5, 0.5, 0.5]]}}, "notes_on_the_results": {"notes": ["Relaxed CoAl: space group Pm-3m, 2 atoms in the primitive cell, 11.82 Å³ per atom, 6.04 g/cm³", "Neighbours: Co has 8 Al at 2.49 Å and 6 Co at 2.87 Å. Al has 8 Co at 2.49 Å and 6 Al at 2.87 Å.", "Formation energy: −0.545 eV per atom, from ferromagnetic fcc Co (space group Fm-3m; B3LYP puts this form 191 meV per atom lower than hcp Co) and fcc Al (space group Fm-3m).", "Magnetism: antiferromagnetic, with no net moment. Spins are opposed in 2/3 of the Co–Co pairs at 2.87 Å and in 2/3 at 4.06 Å. The spins form alternating (110) layers, 2.0 Å apart. The moments within atomic spheres, whose radii are about 0.4 of each atom's shortest bond and so grow with it, are Co ±1.02 μB. This order is the lowest that a search in r²SCAN found from six collinear starts. In r²SCAN itself, the best order with opposed spins lies 21 meV per Co below parallel spins.", "This order strains the crystal by up to 2.5%, which is averaged out in the structure above.", "r²SCAN had relaxed the crystal to 11.37 Å³ per atom.", "Band gap (B3LYP): none, so it is a metal."]}, "run_times": {"this_calculation": ["r²SCAN single point, 15 runs: from 3 s (2 atoms, 500 k-points, spin-polarised) to 13 s (4 atoms, 4,320 k-points, spin-polarised) on 4 vCPUs (AMD EPYC), summing to 1.7 min.", "r²SCAN single point (8 atoms, 864 k-points, spin-polarised, light settings): 6 s on 16 vCPUs (Intel Xeon).", "r²SCAN relaxation, 4 runs (spin-polarised): from 9 s (2 atoms, 4,000 k-points, 6 steps) to 13 s (2 atoms, 9,826 k-points, 4 steps) on 4 vCPUs (AMD EPYC), summing to 43 s.", "r²SCAN relaxation (4 atoms, 5,488 k-points, spin-polarised, 5 steps): 16 s on 16 vCPUs (Intel Xeon).", "B3LYP single point, 6 runs (spin-polarised): from 48 s (2 atoms, 2,048 k-points) to 4.8 min (4 atoms, 1,024 k-points) on 16 vCPUs, summing to 13 min.", "B3LYP relaxation, 2 runs (spin-polarised): 3.9 min (2 atoms, 2,048 k-points, 4 steps) and 10 min (4 atoms, 1,024 k-points, 5 steps) on 16 vCPUs (Intel Xeon).", "Together these used 7.6 vCPU-hours."]}}